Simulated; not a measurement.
{"series": "Selective deposition: MoCl₅ [molybdenum pentachloride], after Si(nPr)(OMe)₃ [trimethoxy(propyl)silane], on two surfaces. The first is bare Mo(110), and the second is each member in turn", "what_changes": "the second surface", "about": "These values are gathered from the members' own records, and the series may have further members that aren't given here. A pair of members is compared in the methods that have both. The methods disagree on it if two put it in opposite orders, each by more than any stated margin, and it's otherwise too close to tell if one is within that margin. Signs are counted likewise. A percentage is null where the mean size is within the margin. Agreement between methods doesn't show that they're right.", "quantities": [{"quantity": "the inhibitor's binding energy on the first clean surface less that on the second, in eV, which is negative where the first binds it more strongly", "methods_and_checks": ["Plane-wave PAW DFT, on periodic slabs. Learned potentials quenched any glass and proposed the poses and paths, and r²SCAN+rVV10 refined the lowest, so it gives the structures, bond lengths and charges. The other functionals' energies are single points on those structures, with hybrids only where the slab has a gap. A lower pose or path may exist, and only a few sorts of first reaction were searched. This method's transition states missed our check against measurements: r²SCAN+rVV10 put 18 of 19, mostly of small molecules on silicon and metals, lower against the gas than experiments do, and was off by 0.38 eV on average (76% of their mean size, or 3.7 decades in a rate at 250 °C), and rev-vdW-DF2 by 0.30 eV (59%). A second check judged r²SCAN+rVV10's mean errors by pass marks that we fixed beforehand. Its measurements are mostly of small molecules, and its desorptions mostly of weakly bound ones, near 200 K. The 55 free-energy barriers to desorption from metals were 22% off, mostly too high, which passes, but is no better than guessing one value for all (rev-vdW-DF2 was 30% off, mostly too low, and misses). Without Au and Ag r²SCAN+rVV10's error is 32%, which would miss. The 31 on bare oxides and graphite were 18% off, which passes (rev-vdW-DF2 was 29% off, and misses). The 20 prefactors of desorption were 1.5 decades off, mostly too high, which only just passes, but is no better than guessing one value for all. The 16 free-energy barriers to a first reaction on metals were 26% off, mostly too low, which misses (rev-vdW-DF2 was 26% off, mostly too low, and misses). The 14 free-energy barriers to a layer's decomposition on metals were 51% off, mostly too high, which misses, and is no better than guessing one value for all (rev-vdW-DF2 was 50% off, and misses). The worst was four times too high, in a perfect layer that left its fragments no free site, and 3 more layers gave no value. The 10 chances that a precursor reacts at a collision were 4.2 decades off, too high in 8, which misses, and is no better than guessing one value for all (rev-vdW-DF2 was 4.0 decades off, too high in 8, and misses). About half of those references are our estimates from the dose that saturates a face, whereas the calculation is for its best site. The 12 chances that H₂ or CH₄ reacts at a collision with a metal were 1.6 decades off, too high in 12, which passes (rev-vdW-DF2 was 1.0 decades off, too high in 10, and passes). The 43 full layers' densities were 27% off, which misses. On metals the outcome was right for 42 of 43 molecules that react on heating, and 18 of 27 that leave whole, which misses. Another 5 of its slowest cases hadn't ended. No rate was checked for a precursor of Mo, Ru or Hf, on a native oxide, or for any precursor on a layer. These are calculated steps on ideal slabs, and no forecast of whether or where a film grows, even where the methods agree. A rule that we built on such steps called 22 of 50 published cases of selective deposition rightly (44%), where always saying “no selectivity” gets 25."], "members": [{"member": "AlN(0001), with NH₂ on three in four of the top Al atoms and NH₃ on the rest", "note": "Its binding on Mo(110) has these doubts. The bound molecule has a bond far longer than in the gas (Si–O, by 22%), so it's only loosely called whole.", "r²SCAN+rVV10": -1.2, "rev-vdW-DF2": -1.04, "optB88-vdW": -0.78}, {"member": "amorphous HfO₂ with 6.7 OH per nm²", "note": "Its binding on Mo(110) has these doubts. The bound molecule has a bond far longer than in the gas (Si–O, by 22%), so it's only loosely called whole.", "r²SCAN+rVV10": -0.48, "rev-vdW-DF2": -0.56, "optB88-vdW": -0.2}, {"member": "amorphous SiO₂ with 4.1 OH per nm²", "note": "Its binding on Mo(110) has these doubts. The bound molecule has a bond far longer than in the gas (Si–O, by 22%), so it's only loosely called whole.", "r²SCAN+rVV10": -0.61, "rev-vdW-DF2": -0.4, "optB88-vdW": -0.08}, {"member": "amorphous Si₃N₄ with 4.3 NH₂ and 4.3 NH per nm²", "note": "Its binding on Mo(110) has these doubts. The bound molecule has a bond far longer than in the gas (Si–O, by 22%), so it's only loosely called whole.", "r²SCAN+rVV10": -1.11, "rev-vdW-DF2": -0.95, "optB88-vdW": -0.68}, {"member": "amorphous Ta₂O₅ with 4.7 OH per nm²", "note": "Its binding on Mo(110) has these doubts. The bound molecule has a bond far longer than in the gas (Si–O, by 22%), so it's only loosely called whole.", "r²SCAN+rVV10": -0.41, "rev-vdW-DF2": -0.43, "optB88-vdW": -0.07}, {"member": "amorphous TiO₂ with 4.1 OH per nm²", "note": "Its binding on Mo(110) has these doubts. The bound molecule has a bond far longer than in the gas (Si–O, by 22%), so it's only loosely called whole.", "r²SCAN+rVV10": -0.63, "rev-vdW-DF2": -0.6, "optB88-vdW": -0.29}, {"member": "hydroxylated monoclinic ZrO₂(-111), with 4.5 bridging OH per nm²", "note": "Its binding on Mo(110) has these doubts. The bound molecule has a bond far longer than in the gas (Si–O, by 22%), so it's only loosely called whole. Its binding on ZrO₂ has these doubts. The face has rearranged under the bound molecule, in that 1 of its Zr–O bonds parted. The binding includes that, and no barrier to it was searched for.", "r²SCAN+rVV10": 0.22, "rev-vdW-DF2": 0.06, "optB88-vdW": 0.24}, {"member": "methylated amorphous SiO₂ (a model of SiOCH), with 2.8 Si–CH₃ and 1.4 OH per nm²", "note": "Its binding on Mo(110) has these doubts. The bound molecule has a bond far longer than in the gas (Si–O, by 22%), so it's only loosely called whole.", "r²SCAN+rVV10": -1.03, "rev-vdW-DF2": -0.83, "optB88-vdW": -0.52}, {"member": "β-Si₃N₄(0001) with 6.0 OH and 6.0 NH per nm²", "note": "Its binding on Mo(110) has these doubts. The bound molecule has a bond far longer than in the gas (Si–O, by 22%), so it's only loosely called whole.", "r²SCAN+rVV10": -0.96, "rev-vdW-DF2": -0.82, "optB88-vdW": -0.55}], "agreement": {"margin": 0.05, "all methods": {"on_each_member's_sign": {"agree": 9, "disagree": 0}, "on_each_pair's_order": {"agree": 31, "disagree": 1, "too_close_to_tell": 4}}, "rev-vdW-DF2 against r²SCAN+rVV10": {"on_each_member's_sign": {"agree": 9, "disagree": 0}, "on_each_pair's_order": {"agree": 31, "disagree": 1, "too_close_to_tell": 4}, "mean_difference": 0.0711, "mean_absolute_difference_as_percent_of_the_mean_size": 17.4, "mean_absolute_difference_in_changes_between_members_as_percent_of_their_mean_size": 30.4}, "optB88-vdW against r²SCAN+rVV10": {"on_each_member's_sign": {"agree": 9, "disagree": 0}, "on_each_pair's_order": {"agree": 32, "disagree": 1, "too_close_to_tell": 3}, "mean_difference": 0.364, "mean_absolute_difference_as_percent_of_the_mean_size": 49.3, "mean_absolute_difference_in_changes_between_members_as_percent_of_their_mean_size": 32.4}}}]}